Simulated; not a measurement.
{"formula": "SrLaAgS3", "space_group": "Cmcm", "property": "effective masses", "method": {"name": "r²SCAN+rVV10 without spin–orbit coupling or phonons, as the bare bands' conductivity masses, averaged over each edge's carriers at 300 K", "program": "The DFT code and BoltzTraP2 26.3.1", "known_error": "In our tests against HSE06 with spin–orbit coupling, r²SCAN's mean masses were 8% off for the electrons of 12 semiconductors and 13% off for the holes of nine, which were mostly too light."}, "notes": ["A carrier's mass is the harmonic mean over directions.", "The distance to the next band is the least at one k-point, among the states within 0.1 eV of the edge.", "Coordinates of k are in the reciprocal axes of the conventional cell.", "The remaining notes are on the crystal's structure and ground state.", "r²SCAN+rVV10 puts Cu's and Ag's filled d levels too high, so such a compound's gap is typically 0.6 to 1.1 eV too narrow, and can close."], "structure": {"cell": {"a": 4.14, "b": 13.256, "c": 10.737}, "sites": [["Ag", "4c", 0, 0.4768, 0.25], ["Sr", "4c", 0, 0.7522, 0.25], ["La", "4a", 0, 0, 0], ["S", "4c", 0, 0.0903, 0.25], ["S", "8f", 0, 0.3571, 0.0689]], "relaxed_in": "r²SCAN+rVV10", "starting_structure": "a calculated one from the Open Quantum Materials Database"}, "values": {"electron_mass_mₑ": 0.98, "electron_masses_by_direction_mₑ": {"along a": 0.62, "along b": 1.3, "along c": 1.5}, "electron_density_of_states_mass_mₑ": 1.1, "effective_density_of_conduction_states_at_300_K_per_cm3": 2.7e+19, "conduction_bottom_at": "zone-boundary point k = (0, 1, 0)", "distance_to_the_next_conduction_band_eV": 0.19, "hole_mass_mₑ": 1.5, "hole_masses_by_direction_mₑ": {"along a": 1.2, "along c": 1.8, "along b": 1.8}, "hole_density_of_states_mass_mₑ": 1.9, "effective_density_of_valence_states_at_300_K_per_cm3": 6.7e+19, "valence_top_at": "Γ", "distance_to_the_next_valence_band_eV": 0.0}, "ground_state": {"method": "r²SCAN+rVV10", "program": "dft", "energy_above_hull_meV_per_atom": 44, "magnetic_order": "none"}, "run_times": {"this_property": ["r²SCAN+rVV10 single point with band energies, 6 runs (12 atoms, 48 k-points): from 6 s (bands at 50 k-points) to 19 s (bands at 320 k-points) on 16 vCPUs (AMD EPYC), summing to 79 s.", "BoltzTraP2, band interpolation and Boltzmann transport (12 atoms, 6 bands, 578 irreducible k-points): 22 s on 4 vCPUs (AMD EPYC).", "Together these used 23 vCPU-minutes."]}}